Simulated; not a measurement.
{"formula": "CaPb(CO3)2", "space_group": "R-3", "property": "Bader charges", "method": {"name": "r²SCAN, with Bader's analysis of the density", "program": "our DFT code", "known_error": "In our tests on over 100 crystals, our DFT code's and VASP's mean charges of an element differed by 0.01 e in the median, and by about 0.3 e at most, in perchlorates, where our DFT code's match a calculation with all the electrons."}, "notes": ["A Bader charge is not an oxidation state: in a salt it's usually smaller, and in an alloy it also counts how the atoms share the space.", "Our own script averages the atoms' charges, and gives any maximum of the density on a bond between two like atoms of a non-metal or metalloid to those atoms.", "The values leave out spin–orbit coupling.", "The remaining notes are on the crystal's structure and ground state.", "The gap in r²SCAN is typically 20 to 30% too narrow, by our tests.", "With spin–orbit coupling a gap in r²SCAN is usually too narrow, so it needn't be nearer the real one than the gap without."], "structure": {"cell": {"a": 5.15, "c": 17.542}, "sites": [["Ca", "3a", 0, 0, 0], ["Pb", "3b", 0, 0, 0.5], ["C", "6c", 0, 0, 0.2531], ["O", "18f", 0.0371, 0.2663, 0.7473]], "relaxed_in": "r²SCAN", "starting_structure": "a calculated one, made by putting other elements into a structure from the Materials Project or the Crystallography Open Database and relaxing it with the learned potential PET-OMat"}, "values": {"mean_charges_e": {"Ca": 1.67, "Pb": 1.53, "C": 2.36, "O": -1.32}, "mean_basin_volumes_Å3": {"Ca": 11.9, "Pb": 22.1, "C": 3.4, "O": 15.6}}, "ground_state": {"method": "r²SCAN", "program": "our DFT code", "energy_above_hull_meV_per_atom": 10, "magnetic_order": "none"}, "run_times": {"this_property": ["Our DFT code, r²SCAN single point with Bader charges (10 atoms, 320 k-points): 15 s on 4 vCPUs (Intel Xeon)."]}}